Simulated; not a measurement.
{"formula": "GeSi", "space_group": "P-3m1", "property": "refractive index and optical absorption", "method": {"name": "r²SCAN by independent particles, moved to HSE06's gap, without excitons, local fields, phonons or spin–orbit coupling", "program": "dft", "known_error": "In our tests on 54 crystals with direct gaps over 1.2 eV, it missed the refractive index measured below the gap by 3% on average, while Abbe numbers were about a quarter too high, and absorption near the edge was often only half the measured."}, "caution": "Some of these results are doubtful; see the notes after them.", "values": {"refractive_index_at_long_wavelengths": 3.52, "electronic_permittivity": 12.4, "refractive_index_at_589_nm": 4.03, "refractive_index_at_589_nm_by_polarisation": {"across c": 3.93, "along c": 4.22}, "birefringence_at_long_wavelengths": 0.103, "birefringence_at_589_nm": 0.296, "abbe_number": null, "onset_of_direct_absorption_at_1_per_μm_eV": 1.24, "onset_above_band_gap_eV": 0.51, "onset_of_direct_absorption_at_10_per_μm_eV": 2.68, "direct_absorption_at_589_nm_per_μm": 2.4, "efficiency_of_an_ideal_solar_cell_0.5_μm_thick_by_direct_absorption_percent": 16.8}, "structure": {"cell": {"a": 3.908, "c": 6.463}, "sites": [["Ge", "2d", "1/3", "2/3", 0.0677], ["Si", "2d", "1/3", "2/3", 0.4413]], "relaxed_in": "r²SCAN", "starting_structure": "a calculated one from the Alexandria database"}, "ground_state": {"method": "r²SCAN", "program": "dft", "energy_above_hull_meV_per_atom": 27, "magnetic_order": "none"}, "notes_on_the_results": {"notes": ["Every transition is moved up by 0.34 eV, which makes the least direct gap 0.76 eV, as in HSE06. The band gap in HSE06 is 0.73 eV, and without phonons nothing is absorbed between the two.", "The transition across r²SCAN's least direct gap, at Γ, is allowed: its Kane energy 2|p|²/m is 3.03 eV, as a mean over polarisations (4.5 across c and 0.00 along c). That is summed over the 2 transitions within about 0.03 eV of the lowest.", "Direct absorption that is under 1 per μm, but can still matter in a thick piece, begins at the least direct gap of 0.76 eV.", "Some polarisation reaches 1 per μm at 0.84 eV, and at 1.43 eV all of them do, a spread of 0.58 eV. By axis, it is first reached at 0.84 eV across c and 1.43 eV along c. In between, the strongest absorption falls back to 1.2 per μm, at 1.42 eV.", "Up to 8 eV, the mean ε₂, smoothed, has a peak of 37 at 4.2 eV.", "Light of 589 nm lies above the direct gap, so the index there is the real part of a complex one, which we haven't tested and which can change fast with the wavelength. The mean index rises by 0.5407 from 656 to 486 nm, for an Abbe number of 5.6, which doesn't count, since the crystal absorbs at or near those wavelengths.", "Sunlight (AM1.5G) offers 58.9 mA/cm² above the band gap of 0.73 eV, of which a film 500 nm thick on a mirror, with no reflection at its front, absorbs 41.1. With only the radiative loss of a perfect absorber with that gap, a film's efficiency would be 16.8%.", "Spin–orbit coupling, which is left out, narrows the band gap by 0.07 eV, and may move the onsets by as much.", "The onsets share the error of HSE06's gap. In our tests on 27 semiconductors to which it gave under 1 eV, HSE06 missed the measured gap by 0.2 eV on average.", "The remaining notes are on the crystal's structure and ground state.", "Another structure of this formula, one from the Materials Project in space group P2_1, lies 19 meV per atom below the crystal.", "In r²SCAN, a gap as narrow as this crystal's is often half the real one, or less."]}, "run_times": {"this_property": ["HSE06 single point with band energies (4 atoms, 240 k-points, bands at 3 k-points): 10 s on 16 vCPUs (AMD EPYC).", "r²SCAN single point with independent-particle optics, 2 runs (4 atoms, 450 k-points): 6 s (1 k-point for the optics, 6 empty bands) and 48 s (17 empty bands) on 4 vCPUs (AMD EPYC).", "Together these used 6.3 vCPU-minutes."]}}